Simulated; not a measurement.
{"formula": "PbIn2Br8", "space_group": "C2/c", "property": "relaxed structure and formation energy", "method": {"name": "r²SCAN+rVV10", "program": "dft", "known_error": "On crystals of molecules or chains in our tests, it missed measured formation enthalpies by 0.07 eV per atom and volumes by 3% on average. Its competing phases and elements may have used any of our builds. Put on one zero, their energies agreed within 0.13 meV per atom in nine of ten, but about one magnetic run in fifty ended in another state."}, "notes": ["The values with spin–orbit coupling rest on a further run, with no atom moved. All the others leave it out. In our tests on four compounds of Pb, formation energies lay 0.12 eV per atom below measured enthalpies on average without the coupling, and 0.03 below with it.", "The hull is built from a list of measured and predicted phases of these elements, in the same method. Most of those were relaxed by a learned potential and then loosely by DFT, which in a few left the potential's cell as it was.", "Without spin–orbit coupling, which lowers free atoms of Tl, Pb, Bi and Po, the cohesive energy is too high.", "A label such as Br1 counts that element's sites, in the structure's order.", "The formation energy is relative to fcc Pb, fcc In and solid Br₂.", "Our list of phases has no other structure of this formula, so none was compared.", "Without spin–orbit coupling, the gap in r²SCAN+rVV10 of a halide of Tl or Pb is typically about 10% too narrow.", "With spin–orbit coupling a gap in r²SCAN+rVV10 is usually too narrow, so it needn't be nearer the real one than the gap without."], "caution": "Some of these results are doubtful; see the notes after them.", "structure": {"cell": {"a": 17.295, "b": 9.717, "c": 12.375, "beta": 133.46}, "sites": [["Pb", "4e", 0, 0.0143, 0.25], ["In", "8f", 0.0924, 0.2715, 0.0531], ["Br", "8f", 0.0899, 0.1566, 0.6474], ["Br", "8f", 0.1429, 0.2467, 0.2989], ["Br", "8f", 0.1104, 0.5052, -0.0052], ["Br", "8f", 0.2011, 0.0976, 0.0475]], "relaxed_in": "r²SCAN+rVV10", "before_relaxation": {"source": "a calculated one from the Alexandria database", "space_group": "C2/c", "cell": {"a": 19.675, "b": 9.65, "c": 13.37, "beta": 131.15}, "sites": [["Pb", "4e", 0, 0.0054, 0.25], ["In", "8f", 0.0927, 0.2641, 0.0429], ["Br", "8f", 0.0709, 0.212, 0.6742], ["Br", "8f", 0.1031, 0.2464, 0.2445], ["Br", "8f", 0.1508, 0.492, 0.043], ["Br", "8f", 0.1709, 0.0515, 0.0383]]}}, "values": {"formation_energy_eV_per_atom": -0.956, "energy_above_hull_meV_per_atom": 64, "cohesive_energy_eV_per_atom": 2.8, "band_gap_eV": 3.02, "gap_is_direct": true, "least_direct_gap_eV": 3.02, "density_g_per_cm3": 4.73, "volume_Å3_per_atom": 34.31, "magnetic_order": "none", "formation_energy_with_spin_orbit_eV_per_atom": -0.928, "band_gap_with_spin_orbit_eV": 2.92, "least_direct_gap_with_spin_orbit_eV": 2.92, "dimensions_of_bonding": 1, "is_polar": false, "nearest_neighbours_Å": {"In–Br": 2.47, "Pb–Br": 3.04}, "neighbours": {"Pb": "6 Br (2 at 3.04, 2 at 3.08 and 2 at 3.09 Å) [distorted PbBr₆ trigonal prism]", "In": "4 Br at 2.47 to 2.57 Å [InBr₄ tetrahedron, angles 97 to 116°]", "Br1": "1 In at 2.57 Å and 1 Pb at 3.08 Å (In–Br–Pb 90°)", "Br2": "1 In at 2.53 Å and 1 Pb at 3.09 Å (In–Br–Pb 105°)", "Br3": "1 In at 2.47 Å", "Br4": "1 In at 2.56 Å and 1 Pb at 3.04 Å (In–Br–Pb 91°)"}, "lowest_mixture_of_other_formulas": [{"formula": "InBr3", "space_group": "C2/m", "share_of_atoms": 0.727, "formation_energy_eV_per_atom": -1.007, "structure_is_from": "the Materials Project"}, {"formula": "PbBr2", "space_group": "Pnma", "share_of_atoms": 0.273, "formation_energy_eV_per_atom": -1.055, "structure_is_from": "the Materials Project"}], "energy_above_that_mixture_meV_per_atom": 64}, "notes_on_the_results": {"notes": ["DFT reaches this structure both by itself and after a learned potential has taken the relaxation's first steps. No distortion of lower symmetry was looked for, except any that an order of spins or orbitals brings, so the crystal may be unstable against one.", "The crystal's relaxation moved far from the starting structure.", "Through its 6 Br, Pb shares edges with 2 In, and corners with 2 In. Through its 4 Br, In shares an edge with 1 Pb, and a corner with 1 Pb.", "The strongest bonds, judged by their lengths, form chains, and the shortest contact between those is Br–Br at 3.62 Å.", "No moments survive from a start with parallel spins.", "The band gap is direct, at Γ."]}, "run_times": {"relaxation_and_ground_state": ["The learned potential PET-MAD, first guess at the structure, which DFT may not use (22 atoms): 15 s on 4 vCPUs (AMD EPYC).", "r²SCAN+rVV10 single point, 2 runs (22 atoms, 16 k-points, spin-polarised): 9 to 12 s each on 16 vCPUs.", "r²SCAN+rVV10 single point (22 atoms, 2×2×2 k-mesh): 14 s on 4 vCPUs (Intel Xeon).", "r²SCAN+rVV10 relaxation, 5 runs (22 atoms): from 7 s (2×2×2 k-mesh, 2 steps) to 32 s (60 k-points, 2 steps) on 16 vCPUs (Intel Xeon), summing to 96 s.", "r²SCAN+rVV10 single point with band energies, 2 runs (22 atoms, 16 k-points): 12 s (bands at 5 k-points) and 24 s (bands at 46 k-points) on 16 vCPUs (Intel Xeon).", "r²SCAN+rVV10+SOC single point with band energies, 2 runs (22 atoms, 2×2×2 k-mesh): 14 s (bands at 10 k-points) and 33 s (with a search for the band edges over many further k-points) on 16 vCPUs (Intel Xeon).", "Together these used 55 vCPU-minutes."]}}